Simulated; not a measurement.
{"formula": "SbO2", "space_group": "C2/c", "property": "Mössbauer parameters", "of": {"nucleus": "121Sb"}, "method": {"name": "r²SCAN", "program": "dft", "known_error": "In our tests its isomer shifts missed 16 measured ones by 0.5 mm/s on average, and its quadrupole couplings missed 83 measured ones of various elements, three of them Sb's, by 10% in the median."}, "notes": ["The parameters are for atoms at rest. The coupling is eQVzz, for a tabulated quadrupole moment Q of −543 mb (Stone, IAEA, INDC(NDS)-0833, 2021). A site's number counts its element's sites in the structure's order.", "The isomer shift is against InSb, from the density at the nucleus by a straight line that is fitted to measured shifts. In our tests that line put InSb itself at +0.47 mm/s, and not at zero. How well it ranks similar crystals hasn't been tested.", "Spin–orbit coupling is left out, which can move the gradients at and beside Sb. In our tests it moved some heavy elements' by next to nothing, and Bi's in Bi₂Se₃ by over half.", "The remaining notes are on the crystal's structure and ground state.", "The gap in r²SCAN is typically 20 to 30% too narrow, by our tests."], "values": {"sites": {"Sb1": {"isomer_shift_mm_per_s": 8.4, "quadrupole_coupling_mm_per_s": -4.54, "Vzz_1e21_V_per_m2": 10.4, "asymmetry": 0.09, "Vzz_axis": "towards a neighbouring O"}, "Sb2": {"isomer_shift_mm_per_s": -6.1, "quadrupole_coupling_mm_per_s": 15.05, "Vzz_1e21_V_per_m2": -34.3, "asymmetry": 0.15, "Vzz_axis": "along b"}}, "mean_isomer_shift_mm_per_s": 1.15}, "structure": {"cell": {"a": 12.126, "b": 4.864, "c": 5.406, "beta": 104.22}, "sites": [["Sb", "4c", 0.25, 0.25, 0], ["Sb", "4e", 0, 0.2124, 0.25], ["O", "8f", 0.0938, 0.0876, 0.9657], ["O", "8f", 0.1924, 0.4484, 0.6761]], "relaxed_in": "r²SCAN", "starting_structure": "a measured one from the Crystallography Open Database"}, "ground_state": {"method": "r²SCAN", "program": "dft", "energy_above_hull_meV_per_atom": 0, "magnetic_order": "none"}, "notes_on_the_results": {"notes": ["By Löwdin's projections, Sb1's valence shell holds 0.98 s and 1.75 p electrons, of which the p orbital along the axis of Vzz holds 0.58 electrons, and the two across it 0.59 each on average; Sb2's valence shell holds 1.75 s and 1.77 p electrons, of which the p orbital along the axis of Vzz holds 0.77 electrons, and the two across it 0.50 each on average. These counts move charge from anions to cations, so they compare only between sites with like neighbours, and to about 0.03 electron. They can explain a change of tens of percent in a gradient, but no smaller one. In a few test crystals an s electron was worth about −19 mm/s of shift, and a p electron +1."]}, "run_times": {"this_property": ["r²SCAN single point with electric field gradients (12 atoms, 240 k-points): 7 s on 4 vCPUs (AMD EPYC).", "r²SCAN single point (12 atoms, 240 k-points): 10 s on 4 vCPUs (AMD EPYC).", "Together these used 68 vCPU-seconds."]}}